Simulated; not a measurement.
{"formula": "Hf3Ru2Au", "space_group": "P4/mmm", "property": "optical response and colour of a metal", "method": {"name": "r²SCAN", "program": "dft", "known_error": "In our tests on 21 metals, its reflectance near 633 nm missed the measured one by 4 percentage points in the median, but by 19 to 28 in copper, TiN and AuAl₂, and in an earlier test by 38 in VN."}, "notes": ["The spectrum is that of independent particles, without local fields or spin–orbit coupling. The free electrons' damping isn't calculated, but taken as 0.1 eV. The transitions between bands are smeared by 0.1 eV, and their lifetimes, which would smooth peaks and dips, are left out.", "A reflectance is a flat surface's at normal incidence, and the colour is that of its mirror reflection in daylight. They and ε are means over polarisations. The film is free-standing and has that mean ε, and the sunlight is AM1.5G. The sphere is far smaller than the wavelength, and a value for a range is a mean over photon energy. The dip is the lowest clear local minimum from 390 to 750 nm, and its place is only rough.", "The lowest plasmon is taken as the first energy at which ε₁ rises through zero with an ε₂ under 2, or under 5 if that zero is sharp. The strongest peak of energy loss can lie far higher. Over 8 eV ε₁ often grazes zero, so the plasmon can be many eV wide, and another zero could have counted. Its energy hasn't been tested against measurement."], "values": {"unscreened_plasma_energy_of_free_electrons_eV": 4.28, "least_unscreened_plasma_energy_over_polarisations_eV": 3.6, "polarisation_of_plasmon_and_onset": "across c", "lowest_plasmon_eV": 12.56, "interband_onset_eV": null, "reflectance_percent": {"450 nm": 41, "550 nm": 48, "633 nm": 52, "650 nm": 54}, "permittivity_at_633_nm": {"ε1": -0.15, "ε2": 17}, "dip_in_reflectance": {"wavelength_nm": 430, "reflectance_percent": 39}, "interband_ε2": {"0.5 eV": 40, "0.75 eV": 29, "1 eV": 41, "1.25 eV": 30, "1.5 eV": 23, "2 eV": 16, "3 eV": 12, "5 eV": 12}, "plasmonic_quality_−ε1/ε2_at_633_nm": 0.01, "colour_CIELAB": {"L*": 75, "a*": -1, "b*": 8, "C*": 8}, "sunlight_absorbed_by_an_opaque_piece_percent": 45, "daylight_through_a_10_nm_film_percent": 27, "width_of_hyperbolic_range_eV": 0.0, "absorption_of_a_small_sphere_in_water_um2_per_um3": {"400 to 700 nm": 15, "700 to 1350 nm": 5.2}, "mean_interband_ε2_from_800_to_2500_nm": 32}, "structure": {"cell": {"a": 3.213, "c": 10.317}, "sites": [["Hf", "1a", 0, 0, 0], ["Hf", "2g", 0, 0, 0.3164], ["Ru", "2h", 0.5, 0.5, 0.1595], ["Au", "1d", 0.5, 0.5, 0.5]], "relaxed_in": "r²SCAN", "starting_structure": "a calculated one from the Alexandria database"}, "ground_state": {"method": "r²SCAN", "program": "dft", "energy_above_hull_meV_per_atom": 65, "magnetic_order": "none"}, "notes_on_the_results": {"notes": ["The free electrons' plasma energy is 4.28 eV (4.6 across c and 3.6 along c). The plasmon is given for light polarised across c, where the crystal conducts best. That polarisation's ε₁ first rises through zero at 0.84 eV, but with an ε₂ of 28 that is too damped to count as a plasmon. The lowest zero that is sharp, or has little loss, is the plasmon at 12.56 eV.", "Up to 8 eV, the mean ε₂ of the transitions between bands has local peaks of 41 at 1.0 eV and 16 at 4.6 eV. For light polarised across c, the ε₂ of the transitions between bands is already over 1 at 0.3 eV, the lowest energy that is looked at, so no onset is given. A clear window, in which it stays under 1 just above the plasmon, is looked for only where the plasmon lies under 5 eV.", "At 633 nm, by axis, ε is 2.6 + 18i across c and −5.7 + 17i along c. Depending on the polarisation, it reflects 49% across c and 58% along c, a contrast of 9 points.", "Between 0.5 and 5 eV, a small sphere of it in water absorbs with its most prominent peak at 2.72 eV, where its cross-section for each volume is 19 μm² per μm³ and ε is 2.1 + 9.3i for the polarisation that absorbs most. By 5 eV that cross-section has risen further, to 44. The sphere's plasmon needs ε₁ near −3.5 and a small ε₂.", "From 1.33 eV to 2.22 eV, ε₁ is negative for one polarisation and positive for another, and that is the widest of several such stretches. But to count as hyperbolic it has to be larger in size than ε₂ in both, and no such range is 0.05 eV wide. Within that stretch it comes nearest at 2.09 eV, where ε is 4.0 + 18i across c and −3.1 + 13i along c."]}, "run_times": {"this_property": ["r²SCAN single point with independent-particle optics (6 atoms, 588 k-points, 147-point k-mesh for the optics, 123 bands, k·p interpolation between the k-points): 55 s on 4 vCPUs (AMD EPYC)."]}}